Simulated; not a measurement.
{"formula": "Al4SnO7", "space_group": "Pmn2_1", "property": "point defect", "of": {"defect": "interstitial Al"}, "method": {"name": "r²SCAN supercell at one k-point, searched from several starting structures in PBEsol, corrected for its size, and set against HSE06's band edges", "program": "VASP 6.6.1, with our DFT code for the band edges and the permittivity, and pydefect 0.10.1 for the correction"}, "notes": ["Charges from +3 to +1 were calculated, in a supercell of 96 atoms whose images lie 10.4 Å apart. There, at one mean-value k-point, away from Γ, VASP relaxed eight defect structures with PBEsol, and then, with r²SCAN, the best at each charge that the defect held. A relaxation stops, often at its first step in the second functional, once it is predicted to gain under 4 meV more in the first or 8 meV in the second, and that gain is counted. One that runs out of steps may have up to 50 meV left. The size correction (after Kumagai and Oba) uses a static permittivity of 5.7 to 8.5 by axis.", "The remaining notes are on the crystal's structure and ground state.", "The gap in r²SCAN is typically 20 to 30% too narrow, by our tests."], "caution": "Some of these results are doubtful; see the notes after them.", "values": {"host_band_gap_eV": 4.67, "stable_charges": [3, 2, 1, 0], "further_charges_may_be_stable": true, "transition_levels": [{"charges": "+3/+2", "above_valence_band_eV": 1.47, "below_conduction_band_eV": 3.2}, {"charges": "+2/+1", "above_valence_band_eV": 2.42, "below_conduction_band_eV": 2.25}, {"charges": "+1/0", "above_valence_band_eV": null, "below_conduction_band_eV": null}], "formation_energy_with_fermi_level_at_valence_band_top_eV": {"+3": -2.61, "+2": -1.14, "+1": 1.28, "0": null}, "formation_energy_with_fermi_level_in_mid_gap_eV": 3.53, "growth_for_these_energies": {"favours_the_defect": "most", "chemical_potentials_from_elements_at_0_K_eV": {"Al": -4.07}, "in_equilibrium_with": ["the phases into which the crystal would decompose, in its place", "elemental Sn", "solid Al₂O₃ from the Materials Project", "solid SnO₂ from the Materials Project"]}, "unpaired_electrons": {"+3": 0, "+2": 1, "+1": 0}, "capture_of_a_carrier": {"charge_before": 1, "captures": "hole", "zero_phonon_line_eV": 2.42, "relaxation_energy_eV": 0.98, "mean_phonon_energy_meV": 62, "huang_rhys_factor": 15.9, "classical_barrier_to_nonradiative_capture_eV": 0.52, "emission_peak_if_radiative_eV": 1.43, "emission_width_at_300_K_eV": 0.64}}, "structure": {"cell": {"a": 12.64, "b": 5.177, "c": 4.966}, "sites": [["Al", "4b", 0.1207, 0.1699, 0], ["Al", "4b", 0.2443, 0.6732, 0.0139], ["Sn", "2a", 0, 0.6663, 0.3401], ["O", "2a", 0, 0.3104, 0.1005], ["O", "4b", 0.1237, 0.8375, 0.0835], ["O", "4b", 0.1479, 0.1957, 0.6646], ["O", "4b", 0.2199, 0.3643, 0.1676]], "relaxed_in": "r²SCAN", "starting_structure": "a calculated one from the Alexandria database"}, "ground_state": {"method": "r²SCAN", "program": "our DFT code", "energy_above_hull_meV_per_atom": 110, "magnetic_order": "none"}, "notes_on_the_results": {"notes": ["Aligned by the mean electrostatic potential, HSE06's valence-band top lies 0.50 eV below r²SCAN's, and its conduction-band bottom 0.22 eV above r²SCAN's, whose gap is 3.95 eV with the supercell's settings. These values leave out spin–orbit coupling, which narrows the ground state's gap by 0.02 eV. Unless it is said below, a deep level stays put while those edges move, so its depth changes by that edge's shift.", "The level (+1/0) isn't settled: at a charge of 0, its electron might trap itself in so polar a crystal, and no distortion that would trap it was calculated. It isn't known whether the defect can turn negative.", "At a charge of +3, it has 3 O at 1.77 Å, and one Sn atom has moved 1.3 Å away from it. At a charge of +2, with one unpaired electron and 51% of the atoms' spin on one Sn, it has 3 O at 1.79 Å, and one Sn atom has moved 1.1 Å away from it. At a charge of +1, it has 3 O at 1.81 to 1.86 Å, and one Sn atom has moved 1.3 Å away from it.", "These energies put the crystal 110 meV per atom above its competing phases of other formulas, so it is taken as level with them, which narrows the chemical potentials' range or fixes them. From its element at 0 K, whatever else that would form, it costs 4.07 eV less.", "At a charge of +1 the defect can capture a hole from the valence-band top, which frees 2.42 eV. The atoms then move, by 3.4 amu^½ Å in mass-weighted distance, and give 0.98 eV to phonons, so the emission peaks at 1.43 eV. Of that relaxation, 0.30 eV is the correction for the cell's size, mostly for the ions' polarisation beyond it. The motion and its forces are only those within the cell. By the forces that set off that motion, the phonons' mean energy is 62 meV, and so the Huang–Rhys factor is 16. That makes the band 0.58 eV wide at half its height in the cold, and 0.64 eV at 300 K. The two states' parabolas cross 0.52 eV up, which is the classical barrier to capture without light. Any error in HSE06's gap passes into these energies. Stiff modes rule the phonons' mean energy, so the Huang–Rhys factor is a lower bound. The hole is taken from its band's edge, though by this method it first traps itself in this crystal, by 0.74 eV, which would lower the zero-phonon line by as much. In our tests in GaN, this method's emission peaks were 0.15 to 0.9 eV too low.", "These further numbers aren't settled. With a calculated band mass of 0.64 free-electron masses, a hydrogen-like model would bind the electron at a charge of 0 by roughly 0.18 eV.", "These numbers aren't settled, and are only for information. With the Fermi level at the valence-band top, the formation energy came out at 5.77 eV or less at a charge of 0. A bound isn't a run's energy, but that of the next charge with a weakly bound carrier added.", "O₂ is taken as no richer than at 1000 K and 1 bar, and all else is at 0 K. With the Fermi level less than 0.87 eV above the valence-band top its energy is below zero, so it would form until it had pushed the Fermi level back. No growth is in equilibrium with so unstable a crystal. Its own atoms' chemical potentials are on average 0.11 eV higher than those that are used, and one element's may be many times that, which would shift the formation energies, but not the levels.", "The size correction reaches 2.6 eV, so the energy at a charge of +3 is less sure. Each charge's spin was chosen at a k-point that splits degenerate levels, and in PBEsol unless another came close there, so a higher one may be the true one. Only its likeliest places were calculated, so a lower one may have been missed. Only the nearest neighbours are listed, so longer bonds may be left out. HSE06 often makes so wide a gap too narrow, by a few tenths of an eV or, in the widest, by over 2 eV, so levels may lie further from one edge or both than is given, and one just inside the true gap may be missed. The edges' error also passes into the formation energies of charged states, and of those with a shallow or localised carrier."], "on_the_method": {"known_error": "This sort of defect wasn't checked systematically, but donors' levels deeper than 0.1 eV were 0.4 eV from measured ones on average, and anion vacancies' 0.6 eV; formation energies were 0.5 eV off for Schottky and Frenkel pairs, nearly all in halides, and a like calculation of neutral oxygen vacancies was 0.8 eV off."}}, "run_times": {"this_property": ["Our DFT code, r²SCAN single point (24 atoms, 32 k-points): 14 s on 4 vCPUs (AMD EPYC).", "Our DFT code, HSE06 single point with band energies (24 atoms, 18 k-points, bands at 1 k-point): 74 s on 16 vCPUs (AMD EPYC).", "Our DFT code, r²SCAN single point with band energies (24 atoms, 64 k-points, bands at 4 k-points): 19 s on 4 vCPUs (AMD EPYC).", "Our DFT code, r²SCAN DFPT Γ-point phonons, permittivity and Born charges with their ground state (24 atoms, 32 k-points, further k-points of its own for the field's response): 62 s on 16 vCPUs (AMD EPYC).", "pydefect, finite-size charge corrections, 13 runs: 2 to 3 s each on 4 vCPUs (AMD EPYC), summing to 31 s.", "Its runs, timed or not, include those on the perfect crystal, and any on an element, but not those behind its hull of competing phases."]}}